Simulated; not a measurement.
{"material": "amorphous Si₄₂N₃₁H₂₇ at 2.491 g/cm³", "family": "covalent amorphous films", "design": {"base": "Si", "second": "N", "second_percent": 31, "third": "H", "third_percent": 27, "fourth": null, "fourth_percent": 0, "packing": 98}, "nominal_atomic_percent": {"H": 27.0, "N": 31.0, "Si": 42.0}, "method": "One cell of this glass, which learned potentials quenched from the melt and DFT then relaxed. One cell's values scatter about the glass's. Springs hindered gas molecules from forming while it was hot, and where there is Si they also hinder any O from bonding to C or H. The density is an input. So fast a quench leaves far more dangling bonds than a real film has, and the composition may really crystallise or unmix. VASP then calculated the cells in r²SCAN+rVV10 at one k-point, without spin. A cell counts as relaxed if no force is over 0.15 eV/Å. A learned potential proposes how the ions follow a strain or a field, and directions in which it slides are pinned. That can leave one cell's modulus a fifth too high. The moduli are Voigt's averages, an upper bound. Neighbours are counted within 0.4 Å of the sum of their covalent radii but not across four-membered rings, and their means are over the atoms other than hydrogen. The mean bond length averages each kind of bond's median, and leaves out bonds to hydrogen. The formation energy is from the elements' crystals and molecules, whose runs had their own cutoff and k-meshes, with no correction. The electrons' responses are plain r²SCAN's. The spectrum is of independent electrons on a finer mesh, with the empty bands raised by HSE06's shift. The index is at 633 nm, from ε∞ in a finite field, with that spectrum's dispersion. A defect's absorption can pull a cell's index below √ε∞.", "check_against_measurements": {"summary": "Against measurements on deposited films, at their measured densities, this method's mean error, and its root-mean-square error in a change, were: Young's modulus 15% high and 31% (9 cases, and 4 with no value); index 31% high and 76% (10 cases, and 7 with no value); dielectric constant κ 4% low and 23% (13 cases, and 1 with no value). Over amorphous materials of all sorts, they were 1% high and 2% for 50 bond lengths, and 1% high and 13% for 53 coordination numbers. The index did no better than predicting no change. No formation energy or thermal conductivity was compared.", "properties": {"Young's modulus": {"bar": "missed, with an error in a change of 31%, against a bar of 22% and 143% for predicting no change", "least_change_taken_as_resolved": "37%"}, "dielectric constant κ": {"bar": "missed, with an error in a change of 23%, against a bar of 15% and 40% for predicting no change", "least_change_taken_as_resolved": "27%"}, "mean bond length": {"bar": "missed, with an error in a change of 2.7% among films, against a bar of 2% and 22% for predicting no change", "least_change_taken_as_resolved": "4%"}, "mean coordination number": {"bar": "missed, with an error in a change of 13% (15% among films), against a bar of 10% and 69% for predicting no change", "least_change_taken_as_resolved": "17%"}}, "failed": {"refractive index": "an error in a change of 76%, against a bar of 3.5% and 18% for predicting no change"}}, "atoms_in_the_cell": {"H": 33, "N": 37, "Si": 51}, "density_g_per_cm3": 2.491, "youngs_modulus_gpa": 125.2, "mean_coordination": 3.568, "mean_bond_length_angstrom": 1.86, "formation_energy_ev_per_atom": -0.509, "pressure_gpa": 5.781, "static_dielectric_constant": 8.7, "refractive_index": 2.429, "bulk_modulus_gpa": 99.185, "shear_modulus_gpa": 48.541, "electronic_dielectric_constant": 5.367, "hse06_gap_between_levels_at_gamma_ev": 1.464, "failures": [], "structure_from_the_learned_potential": {"cubic_cell_side_angstrom": 10.976, "positions_angstrom": {"H": [[0.026, 7.567, 1.779], [9.082, 10.895, 5.379], [4.856, 5.914, 5.767], [5.754, 3.795, 4.304], [6.282, 9.967, 3.675], [9.416, 7.331, 10.659], [5.356, 0.955, 7.598], [9.55, 6.168, 8.473], [9.031, 2.756, 5.489], [3.111, 5.401, 4.49], [10.458, 9.134, 3.38], [2.537, 7.581, 4.56], [8.097, 8.933, 4.386], [8.73, 1.619, 1.835], [8.629, 7.032, 6.26], [9.749, 5.044, 5.661], [7.805, 2.906, 3.76], [6.407, 8.235, 9.633], [2.677, 2.669, 1.33], [3.842, 0.467, 5.619], [7.324, 10.035, 2.337], [6.367, 8.581, 1.639], [9.362, 8.734, 6.38], [7.321, 5.124, 6.581], [9.946, 4.358, 9.88], [8.908, 1.243, 10.144], [5.318, 10.9, 1.821], [7.777, 3.722, 9.219], [1.529, 8.434, 2.639], [9.657, 3.436, 7.678], [9.235, 10.436, 8.192], [8.14, 0.591, 3.901], [0.73, 2.076, 1.679]], "N": [[2.284, 10.348, 1.234], [10.935, 0.648, 3.567], [4.723, 8.986, 5.376], [3.116, 5.027, 10.724], [5.859, 3.453, 7.406], [0.544, 5.821, 3.995], [4.783, 9.57, 8.123], [7.129, 9.958, 6.692], [6.073, 1.651, 5.271], [6.182, 7.44, 7.194], [2.397, 8.791, 6.855], [0.128, 5.125, 1.211], [1.2, 4.293, 6.279], [4.392, 5.63, 6.625], [2.399, 6.383, 2.069], [4.111, 1.749, 3.273], [2.304, 10.07, 4.252], [3.618, 3.01, 5.699], [6.946, 10.724, 9.441], [4.145, 8.802, 2.643], [1.505, 7.32, 10.673], [1.272, 1.471, 5.699], [3.638, 7.171, 8.83], [0.201, 7.033, 6.503], [4.139, 4.42, 2.369], [0.144, 8.378, 8.558], [3.282, 4.029, 8.31], [1.753, 3.112, 3.675], [4.717, 9.575, 10.937], [5.962, 5.652, 9.232], [2.375, 9.627, 9.492], [7.868, 1.527, 7.505], [0.275, 10.21, 6.191], [4.968, 6.739, 0.803], [10.042, 3.437, 3.132], [5.38, 3.158, 10.11], [1.114, 5.566, 8.749]], "Si": [[0.939, 8.834, 10.015], [5.661, 4.71, 3.157], [5.464, 1.307, 2.261], [0.179, 0.844, 6.938], [2.73, 1.625, 10.274], [5.738, 9.541, 9.563], [3.152, 3.019, 2.659], [9.291, 2.246, 6.853], [2.559, 9.456, 2.644], [0.659, 8.693, 6.92], [0.15, 5.562, 5.643], [3.279, 8.787, 8.332], [7.264, 6.529, 6.158], [6.3, 1.872, 6.946], [3.051, 8.983, 5.341], [0.591, 10.493, 0.674], [5.722, 9.024, 6.796], [10.454, 3.842, 0.191], [7.16, 4.482, 1.428], [10.279, 10.344, 2.522], [3.227, 10.433, 10.774], [1.158, 1.844, 8.653], [2.433, 6.235, 9.667], [6.401, 6.197, 10.856], [10.895, 6.688, 8.196], [6.609, 6.733, 3.918], [2.171, 6.199, 3.718], [8.956, 3.09, 1.766], [5.437, 8.773, 3.814], [8.342, 9.959, 1.295], [8.267, 7.622, 0.593], [7.682, 0.647, 10.748], [4.289, 3.971, 6.934], [0.988, 0.038, 4.813], [4.394, 1.645, 4.965], [8.463, 9.604, 5.639], [1.558, 4.084, 7.979], [3.697, 5.634, 1.238], [6.362, 3.995, 8.96], [5.012, 6.473, 8.014], [1.922, 3.007, 5.376], [10.432, 5.107, 2.836], [6.262, 2.446, 0.433], [3.719, 3.598, 9.928], [0.35, 2.287, 3.081], [4.988, 8.408, 1.201], [7.091, 1.613, 3.876], [8.452, 6.317, 2.52], [0.953, 6.635, 1.133], [7.834, 10.868, 7.99], [0.44, 1.727, 10.759]]}}, "structure_relaxed_by_dft": {"cubic_cell_side_angstrom": 10.976, "positions_angstrom": {"H": [[0.07, 7.584, 1.786], [9.087, 10.893, 5.337], [4.883, 5.906, 5.738], [5.756, 3.818, 4.303], [6.279, 9.963, 3.681], [9.456, 7.371, 10.729], [5.308, 0.934, 7.61], [9.511, 6.19, 8.493], [8.975, 2.805, 5.513], [3.197, 5.482, 4.465], [10.474, 9.149, 3.397], [2.555, 7.601, 4.556], [8.056, 8.907, 4.368], [8.756, 1.604, 1.856], [8.615, 7.084, 6.351], [9.744, 5.096, 5.642], [7.785, 2.926, 3.862], [6.422, 8.181, 9.657], [2.668, 2.667, 1.289], [3.764, 0.46, 5.608], [7.294, 10.047, 2.388], [6.372, 8.559, 1.713], [9.41, 8.716, 6.3], [7.345, 5.117, 6.599], [9.895, 4.338, 9.943], [8.914, 1.195, 10.148], [5.295, 10.844, 1.927], [7.791, 3.711, 9.173], [1.5, 8.402, 2.695], [9.604, 3.462, 7.712], [9.268, 10.434, 8.189], [8.127, 0.607, 3.926], [0.693, 2.068, 1.694]], "N": [[2.299, 10.296, 1.233], [10.921, 0.653, 3.546], [4.728, 8.994, 5.382], [3.105, 5.001, 10.7], [5.848, 3.435, 7.375], [0.578, 5.856, 3.979], [4.798, 9.548, 8.137], [7.169, 9.915, 6.702], [6.034, 1.589, 5.271], [6.167, 7.432, 7.201], [2.386, 8.818, 6.863], [0.099, 5.125, 1.229], [1.195, 4.323, 6.249], [4.398, 5.626, 6.587], [2.423, 6.375, 2.032], [4.119, 1.743, 3.25], [2.29, 10.064, 4.249], [3.6, 2.997, 5.683], [6.953, 10.703, 9.445], [4.138, 8.747, 2.661], [1.49, 7.303, 10.653], [1.208, 1.525, 5.642], [3.61, 7.15, 8.798], [0.205, 7.06, 6.512], [4.167, 4.406, 2.34], [0.15, 8.394, 8.569], [3.269, 4.04, 8.278], [1.769, 3.127, 3.636], [4.753, 9.557, 10.957], [5.941, 5.629, 9.21], [2.409, 9.603, 9.524], [7.844, 1.5, 7.496], [0.286, 10.254, 6.203], [4.995, 6.712, 0.772], [10.042, 3.49, 3.193], [5.356, 3.114, 10.047], [1.087, 5.56, 8.73]], "Si": [[0.951, 8.839, 10.027], [5.7, 4.713, 3.129], [5.473, 1.286, 2.232], [0.156, 0.895, 6.902], [2.756, 1.58, 10.196], [5.768, 9.498, 9.574], [3.165, 3.013, 2.616], [9.248, 2.28, 6.871], [2.55, 9.405, 2.651], [0.646, 8.722, 6.933], [0.155, 5.605, 5.619], [3.283, 8.785, 8.332], [7.269, 6.531, 6.186], [6.265, 1.837, 6.947], [3.059, 9.017, 5.362], [0.601, 10.501, 0.67], [5.732, 9.019, 6.803], [10.451, 3.804, 0.23], [7.234, 4.471, 1.437], [10.275, 10.34, 2.515], [3.27, 10.421, 10.793], [1.17, 1.828, 8.618], [2.417, 6.216, 9.649], [6.457, 6.171, 10.838], [10.863, 6.703, 8.206], [6.643, 6.728, 3.933], [2.206, 6.214, 3.686], [8.953, 3.088, 1.835], [5.456, 8.753, 3.822], [8.307, 9.984, 1.337], [8.28, 7.666, 0.637], [7.658, 0.662, 10.765], [4.285, 3.97, 6.899], [0.98, 0.056, 4.788], [4.357, 1.622, 4.947], [8.479, 9.592, 5.605], [1.545, 4.091, 7.945], [3.718, 5.614, 1.204], [6.366, 3.978, 8.932], [4.997, 6.454, 8.002], [1.912, 3.039, 5.336], [10.383, 5.17, 2.858], [6.253, 2.498, 0.431], [3.706, 3.572, 9.892], [0.328, 2.316, 3.095], [5.009, 8.368, 1.216], [7.081, 1.633, 3.892], [8.504, 6.497, 2.6], [0.952, 6.616, 1.121], [7.855, 10.846, 8.002], [0.505, 1.742, 10.749]]}}, "run_times": ["melt and quenches on learned NEPs in LAMMPS, and an anneal on PET-MAD-S 1.6, 6 runs (121 to 124 atoms): 4,716 to 7,379 s each on 4 vCPUs (AMD EPYC, Intel Xeon).", "r²SCAN+rVV10 relaxation in VASP, 6 runs (121 to 124 atoms): 404 to 2,186 s each on 16 vCPUs (AMD EPYC, Intel Xeon).", "r²SCAN response to a field in VASP, 4 runs (121 to 124 atoms): 676 to 1,806 s each on 16 vCPUs (AMD EPYC, Intel Xeon).", "r²SCAN+rVV10 force constants in VASP, 4 runs (121 to 124 atoms): 605 to 809 s each on 16 vCPUs (AMD EPYC, Intel Xeon).", "r²SCAN+rVV10 elastic constants in VASP, 6 runs (121 to 124 atoms): 764 to 1,404 s each on 16 vCPUs (AMD EPYC, Intel Xeon).", "HSE06 levels in VASP, 4 runs (121 to 124 atoms): 93 to 144 s each on 16 vCPUs (AMD EPYC, Intel Xeon).", "r²SCAN optical spectrum in VASP, 4 runs (121 to 124 atoms): 407 to 695 s each on 16 vCPUs (AMD EPYC)."]}